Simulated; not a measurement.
{"formula": "Ru5Rh", "space_group": "Cm", "property": "orbital make-up of the electronic states", "method": {"name": "r²SCAN, with Löwdin's projections of the states", "program": "our DFT code", "known_error": "In our tests on 61 crystals, our DFT code and VASP agreed within 0.05 eV on a centre and 1 point on a share nine times in ten, but another choice of orbitals often changes a share by 10 to 60% of itself, and typically moves a centre by 0.1 eV, or by 0.3 for an early metal's d and 0.7 for a metal's p."}, "notes": ["Our DFT code projects the states on free atoms' orbitals, made orthogonal by Löwdin's method, and our own script averages over energy, so counts and shares are approximate.", "A shell's centre is the mean energy of the middle 80% of its filled states, over all its element's atoms, and its marks are the means around their 10% and 90% points. Its count includes its share of the bonds, so a formally empty shell has one too.", "Energies are from the Fermi level, and states are counted down to −12 eV. A shell may have gaps between its marks, so its centre is a mean and needn't be a level. Weight in a distant band can pull a mark far out, and the centre too.", "Densities of states are of both spins, and are converged to about 5%, except beside narrow peaks and in dips. Those at the Fermi level are averaged over about 0.1 eV, so beside a steep edge they take in its tail.", "The rest of the states lies in shells that aren't named, such as most elements' outer s, or in no orbital, as between the atoms. Most metals' empty p shells aren't projected on, so their neighbours' counts and shares take in part of that weight."], "structure": {"cell": {"a": 9.743, "b": 2.703, "c": 6.34, "beta": 103.61}, "sites": [["Ru", "2a", 0, 0, 0], ["Ru", "2a", 0.0555, 0, 0.6158], ["Ru", "2a", 0.3323, 0, 0.6688], ["Ru", "2a", 0.6641, 0, 0.3356], ["Ru", "2a", 0.7201, 0, 0.9426], ["Rh", "2a", 0.3873, 0, 0.2787]], "relaxed_in": "r²SCAN", "starting_structure": "a calculated one from the Alexandria database"}, "values": {"filled_shells": {"Ru 4d": {"electrons_per_atom": 7.1, "centre_eV": -3.3, "lower_mark_eV": -5.8, "upper_mark_eV": -0.9}, "Rh 4d": {"electrons_per_atom": 8.1, "centre_eV": -3.54, "lower_mark_eV": -5.8, "upper_mark_eV": -1.1}}, "states_at_the_fermi_level_per_eV_per_atom": 0.82, "mean_states_per_eV_per_atom_in_ranges_from_the_fermi_level": {"−1.5 to 0 eV": 0.9, "−0.3 to 0 eV": 0.82, "0 to 0.3 eV": 0.85, "0 to 1.5 eV": 1.25}, "shares_at_the_fermi_level_percent": {"Ru 4d": 79, "Rh 4d": 15, "the rest": 6}, "states_at_the_fermi_level_per_eV_per_atom_of_its_element": {"Ru 4d": 0.78, "Rh 4d": 0.75}}, "ground_state": {"method": "r²SCAN", "program": "our DFT code", "energy_above_hull_meV_per_atom": 7, "magnetic_order": "none"}, "notes_on_the_results": {"notes": ["Within 1.5 eV of the Fermi level the density of states, per eV and atom and averaged over about 0.1 eV, is highest (1.81) at +1.40 eV. Within 1.5 eV of the Fermi level it is lowest (0.81) at −0.10 eV."]}, "run_times": {"this_property": ["Our DFT code, r²SCAN single point with density of states (6 atoms, 1,176 k-points, 6,875-point k-mesh for the density of states): 76 s on 16 vCPUs (AMD EPYC)."]}}